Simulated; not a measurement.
{"formula": "Cs4Cr2S5", "space_group": "P-1", "property": "electric field gradients and quadrupole couplings", "method": {"name": "r²SCAN+rVV10", "program": "dft", "known_error": "In our tests on 74 crystals, none a known magnet or with a U, 83 quadrupole couplings lay typically 10% from the measured ones, but small ones can be far off, and in four salts with nearly degenerate d orbitals Fe's Mössbauer splittings were mostly 1.6 to 3 times too large."}, "notes": ["The gradients are for atoms at rest. Vzz is the tensor's principal value of largest size. A coupling is the size of eQVzz/h, for the isotope's tabulated quadrupole moment Q (Stone, IAEA, INDC(NDS)-0833, 2021). A site's number counts its element's sites in the structure's order.", "The gradients are those of the magnetic state, whose order, uneven filling of the orbitals or slight distortion can give a site a gradient or an asymmetry that the structure's symmetry forbids. Where it makes a site's atoms differ, the largest is given. An NQR line leaves out the hyperfine field of that order, which would split it.", "The remaining notes are on the crystal's structure and ground state.", "Without a U, the gap in r²SCAN+rVV10 of a compound with moments on an open d shell can be several times too narrow.", "r²SCAN+rVV10 can choose the wrong magnetic order, or give one to a crystal that really has none."], "caution": "Some of these results are doubtful; see the notes after them.", "values": {"sites": {"Cs1": {"Vzz_1e21_V_per_m2": 8.09, "asymmetry": 0.7, "isotope": "133Cs", "quadrupole_coupling_size_MHz": 0.671, "highest_NQR_line_MHz": 0.136}, "Cs2": {"Vzz_1e21_V_per_m2": 3.52, "asymmetry": 0.95, "isotope": "133Cs", "quadrupole_coupling_size_MHz": 0.292, "highest_NQR_line_MHz": 0.056}, "Cs3": {"Vzz_1e21_V_per_m2": 5.75, "asymmetry": 0.81, "isotope": "133Cs", "quadrupole_coupling_size_MHz": 0.477, "highest_NQR_line_MHz": 0.095}, "Cs4": {"Vzz_1e21_V_per_m2": -3.47, "asymmetry": 0.54, "isotope": "133Cs", "quadrupole_coupling_size_MHz": 0.288, "highest_NQR_line_MHz": 0.06}, "Cr1": {"Vzz_1e21_V_per_m2": -3.13, "asymmetry": 0.74, "isotope": "53Cr", "quadrupole_coupling_size_MHz": 11.4, "highest_NQR_line_MHz": 6.17}, "Cr2": {"Vzz_1e21_V_per_m2": 1.79, "asymmetry": 0.65, "isotope": "53Cr", "quadrupole_coupling_size_MHz": 6.48, "highest_NQR_line_MHz": 3.46}, "S1": {"Vzz_1e21_V_per_m2": -2.56, "asymmetry": 0.87, "Vzz_axis": "at 88° to its shortest bond (to Cr)", "isotope": "33S", "quadrupole_coupling_size_MHz": 4.3, "highest_NQR_line_MHz": 2.4}, "S2": {"Vzz_1e21_V_per_m2": 4.71, "asymmetry": 0.31, "Vzz_axis": "towards a neighbouring Cr", "isotope": "33S", "quadrupole_coupling_size_MHz": 7.91, "highest_NQR_line_MHz": 4.02}, "S3": {"Vzz_1e21_V_per_m2": -5.14, "asymmetry": 0.19, "Vzz_axis": "at 84° to its shortest bond (to Cr)", "isotope": "33S", "quadrupole_coupling_size_MHz": 8.62, "highest_NQR_line_MHz": 4.33}, "S4": {"Vzz_1e21_V_per_m2": 2.45, "asymmetry": 0.66, "Vzz_axis": "towards a neighbouring Cr", "isotope": "33S", "quadrupole_coupling_size_MHz": 4.11, "highest_NQR_line_MHz": 2.2}, "S5": {"Vzz_1e21_V_per_m2": 4.85, "asymmetry": 0.43, "Vzz_axis": "towards a neighbouring Cr", "isotope": "33S", "quadrupole_coupling_size_MHz": 8.14, "highest_NQR_line_MHz": 4.19}}}, "structure": {"cell": {"a": 7.544, "b": 9.02, "c": 10.707, "alpha": 76.24, "beta": 86.82, "gamma": 79.93}, "sites": [["Cs", "2i", 0.0523, 0.117, 0.2472], ["Cs", "2i", 0.2265, 0.5755, 0.3695], ["Cs", "2i", 0.4054, 0.7888, 0.9928], ["Cs", "2i", 0.4198, 0.8204, 0.5936], ["Cr", "2i", 0.0939, 0.4163, 0.901], ["Cr", "2i", 0.2658, 0.2282, 0.7176], ["S", "2i", 0.0956, 0.1623, 0.8937], ["S", "2i", 0.1524, 0.1905, 0.5433], ["S", "2i", 0.1982, 0.4607, 0.0835], ["S", "2i", 0.2707, 0.479, 0.7184], ["S", "2i", 0.4605, 0.91, 0.2645]], "relaxed_in": "r²SCAN+rVV10", "starting_structure": "a guess, made by putting other elements into another crystal's structure, and relaxing or resizing it with learned potentials"}, "ground_state": {"method": "r²SCAN+rVV10", "program": "dft", "energy_above_hull_meV_per_atom": 5, "magnetic_order": "antiferromagnetic"}, "notes_on_the_results": {"notes": ["By Löwdin's projections, S2's p orbital along the axis of Vzz holds 1.46 electrons, and the two across it 1.61 each on average; S3's p orbital along the axis of Vzz holds 1.67 electrons, and the two across it 1.52 each on average; S5's p orbital along the axis of Vzz holds 1.45 electrons, and the two across it 1.61 each on average. These counts move charge from anions to cations, so they compare only between sites with like neighbours, and to about 0.03 electron. In our tests an imbalance of under 0.2 electron followed the gradient poorly.", "Where the asymmetry is near 1, Vzz's sign and axis say little.", "The remaining notes are on the crystal's structure and ground state.", "Against the structure on which the magnetic orders were first compared, the lowest one's relaxation strains the crystal by up to 1.1% and shifts atoms by up to 0.09 Å."]}, "run_times": {"this_property": ["r²SCAN+rVV10 single point with electric field gradients (44 atoms, 36 k-points, spin-polarised): 3.7 min on 16 vCPUs (Intel Xeon).", "r²SCAN+rVV10 single point (44 atoms, 36 k-points, spin-polarised): 2.9 min on 16 vCPUs (Intel Xeon).", "Together these used 1.7 vCPU-hours."]}}